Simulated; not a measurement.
{"material": "Pd₂Si on 4H-SiC(000-1)", "family": "contacts to silicon carbide", "design": {"semiconductor": "4H-SiC", "face": "(000-1)", "contact": "Pd2Si"}, "name": "Pd₂Si on 4H-SiC(000-1)", "semiconductor": "4H-SiC", "semiconductor_face": "(000-1)", "contact": "Pd2Si", "contact_structure": "Fe₂P type", "contact_space_group": "P-62m", "spin": "none, so any magnetic order is left out", "terminating_element": null, "segregated_element": null, "method": "Periodic cells of alternating semiconductor and contact, each with two interfaces and its own orientation of the contact, which takes the strain. The learned potential PET-MAD chose each cell's endings and arrangement. Our DFT code then relaxed all but the semiconductor's middle in r²SCAN (PAW, 480 eV). A barrier joins r²SCAN's Fermi level to the bulk's HSE06 band edges through the electrostatic potential in that middle, with spin–orbit coupling in the valence edge. It is the named face's, and the interface energy is the mean of that face's and the opposite one's. The interface energy is against the bulk semiconductor and the strained contact, whose strain energy is the learned potential's, at the chemical potentials given, which are in the middle of any range that is left free, and against the pure element for any added atoms. That with no reservoir has each cell at the potentials that favour it least, of those that the two crystals allow. A relaxation has settled once its forces are under 0.12 eV/Å and the next step promises under 0.03 eV, or once they are under 0.35 eV/Å and two steps have gained under 0.03 eV.", "check_against_measurements": {"summary": "This method failed its comparison with measurements on such contacts. Against 8 published barriers of cleanly laid or reacted contacts on bare 6H-SiC, it was 0.39 eV off (root mean square), and 0.18 eV too high on average. Seven more, on oxygen-covered 3C-SiC, were 0.71 eV too low. Over all 15, the difference between two contacts was 0.51 eV off, which is worse than the 0.41 eV of predicting none, and had the right sign in only 12 of 23 pairs that differ by 0.2 eV or more. Most compounds, and interface energies, are unchecked. The calculated gaps are 0.11 to 0.14 eV under the measured ones in Hara's thesis (Kyoto University). So these values are this method's, and aren't known to be a real contact's.", "properties": {}}, "notes": ["on this polar face the barrier is rough, as the potential's slope in the semiconductor's middle is followed in a straight line to the face", "every interface is clean and at 0 K; the search lets the outer 3 to 4 Å of each crystal mix, which for a reactive metal can take up most or all of the contact, as that may be only 11 Å thick", "the search is short and can miss the lowest arrangement, and the barriers have no image lowering or band bending", "the k-mesh is shifted to leave out the zone's centre, so states at a band's very edge aren't sampled; a negative barrier means that the Fermi level lies in the band, and its size is rough", "VASP supplied the band edges' small steps from the k-mesh to the true extrema, and the spin–orbit shift", "the search could add or remove outer atoms, so the element that meets the contact needn't be the one that usually ends this face"], "electron_barrier_eV": 0.93, "hole_barrier_eV": 2.21, "hse06_band_gap_eV": 3.14, "interface_energy_J_per_m2": 1.85, "interface_energy_with_no_reservoir_J_per_m2": 2.19, "values_are": "means over the cells", "cells_without_a_result": 0, "barrier_standard_error_eV": 0.19, "barrier_standard_error_is": "from the 0.27 eV by which such a contact's cells usually scatter", "chemical_potentials_against_the_elements_eV": {"Si": -0.36, "C": -0.36, "Pd": -0.86}, "cells": [{"contact_face": "(10-10)", "contact_strains_percent": [1.5, -4.9], "area_angstrom2": 65.5, "formula": "C64Pd48Si95", "electron_barrier_eV": 0.99, "hole_barrier_eV": 2.15, "interface_energy_J_per_m2": 1.97, "rough_electron_barrier_at_the_opposite_face_eV": 1.59, "k_mesh": [4, 4, 1], "largest_force_eV_per_angstrom": 0.06, "relaxation_settled": true, "thickest_mixed_layer_angstrom": 0.9, "contact_atoms": 69, "contact_atoms_over_3.6_angstrom_from_the_semiconductors": 48, "structure_from_the_learned_potential": {"lattice_angstrom": [[6.152, 0.0, 0.0], [0.0, 10.655, 0.0], [1.115, 4.373, 37.739]], "species": ["Pd", "Pd", "Pd", "Si", "Si", "Si", "Pd", "Pd", "Pd", "Pd", "Si", "Pd", "Si", "Pd", "Pd", "Si", "Pd", "Pd", "Si", "Si", "Si", "Si", "Si", "Si", "Si", "Si", "C", "C", "C", "C", "C", "C", "C", "C", "Si", "Si", "Si", "Si", "Si", "Si", "Si", "Si", "C", "C", "C", "C", "C", "C", "C", "C", "Si", "Si", "Si", "Si", "Si", "Si", "Si", "Si", "C", "C", "C", "C", "C", "C", "C", "C", "Si", "Si", "Si", "Si", "Si", "Si", "Si", "Si", "C", "C", "C", "C", "C", "C", "C", "C", "Si", "Si", "Si", "Si", "Si", "Si", "Si", "Si", "C", "C", "C", "C", "C", "C", "C", "C", "Si", "Si", "Si", "Si", "Si", "Si", "Si", "Si", "C", "C", "C", "C", "C", "C", "C", "C", "Si", "Si", "Si", "Si", "Si", "Si", "Si", "Si", "C", "C", "C", "C", "C", "C", "C", "C", "Si", "Si", "Si", "Si", "Si", "Si", "Si", "Si", "C", "C", "C", "C", "C", "C", "C", "C", "Si", "Si", "Si", "Si", "Si", "Si", "Si", "Si", "Pd", "Pd", "Pd", "Pd", "Pd", "Si", "Si", "Pd", "Pd", "Si", "Si", "Pd", "Pd", "Pd", "Si", "Pd", "Pd", "Pd", "Pd", "Pd", "Si", "Si", "Si", "Pd", "Pd", "Pd", "Pd", "Pd", "Pd", "Si", "Si", "Si", "Pd", "Pd", "Pd", "Pd", "Pd", "Pd", "Pd", "Pd", "Pd", "Si", "Si", "Si", "Pd", "Pd", "Pd", "Si", "Si", "Si", "Pd", "Pd", "Pd"], "cartesian_positions_angstrom": [[1.804, 0.942, -14.999], [1.837, 4.416, -14.958], [1.936, 8.034, -14.899], [3.612, 9.907, -14.63], [3.621, 6.15, -14.599], [3.554, 2.642, -14.613], [5.952, 6.187, -14.231], [5.844, 2.66, -14.229], [5.917, 9.884, -14.221], [4.372, 8.026, -12.871], [0.609, 8.035, -12.807], [4.218, 4.264, -12.655], [0.474, 4.514, -12.671], [1.95, 2.682, -12.664], [2.249, 9.841, -12.65], [0.496, 0.848, -12.624], [2.258, 6.221, -12.627], [4.222, 1.137, -12.573], [4.607, 8.0, -10.472], [3.115, 5.323, -10.45], [1.513, 8.007, -10.439], [4.57, 2.683, -10.444], [3.06, 10.662, -10.419], [0.023, 5.262, -10.398], [0.029, 0.066, -10.367], [1.543, 2.654, -10.337], [4.652, 6.217, -9.82], [6.13, 8.915, -9.806], [1.548, 6.213, -9.797], [3.066, 8.869, -9.795], [4.603, 0.9, -9.765], [3.068, 3.572, -9.738], [6.131, 3.507, -9.741], [1.567, 0.898, -9.69], [4.625, 6.22, -7.904], [-0.004, 8.891, -7.895], [3.073, 8.877, -7.89], [1.544, 6.216, -7.888], [4.606, 0.898, -7.862], [3.075, 3.562, -7.855], [6.141, 3.54, -7.857], [1.546, 0.89, -7.829], [0.004, 7.112, -7.275], [3.084, 7.1, -7.272], [4.607, 9.77, -7.263], [1.529, 4.444, -7.252], [4.614, 4.451, -7.251], [1.538, 9.76, -7.249], [-0.004, 1.77, -7.231], [3.08, 1.788, -7.228], [3.08, 7.102, -5.365], [4.612, 9.767, -5.359], [3.079, 1.781, -5.34], [4.615, 4.447, -5.354], [0.001, 7.107, -5.366], [1.538, 9.763, -5.353], [-0.002, 1.776, -5.342], [1.536, 4.444, -5.354], [4.617, 6.219, -4.725], [-0.002, 8.88, -4.725], [4.613, 0.886, -4.716], [-0.001, 3.555, -4.719], [1.538, 6.22, -4.727], [3.077, 8.876, -4.725], [1.539, 0.887, -4.719], [3.076, 3.558, -4.719], [4.614, 6.215, -2.832], [0.0, 8.879, -2.832], [4.614, 0.888, -2.832], [0.0, 3.552, -2.832], [1.538, 6.215, -2.832], [3.076, 8.879, -2.832], [1.538, 0.888, -2.832], [3.076, 3.552, -2.832], [6.152, 5.327, -2.209], [1.538, 7.991, -2.209], [0.0, 0.0, -2.209], [1.538, 2.664, -2.209], [3.076, 5.327, -2.209], [4.614, 7.991, -2.209], [3.076, 10.655, -2.209], [4.614, 2.664, -2.209], [6.152, 5.327, -0.315], [1.538, 7.991, -0.315], [0.0, 0.0, -0.315], [1.538, 2.664, -0.315], [3.076, 5.327, -0.315], [4.614, 7.991, -0.315], [3.076, 10.655, -0.315], [4.614, 2.664, -0.315], [4.614, 6.215, 0.315], [0.0, 8.879, 0.315], [4.614, 0.888, 0.315], [0.0, 3.552, 0.315], [1.538, 6.215, 0.315], [3.076, 8.879, 0.315], [1.538, 0.888, 0.315], [3.076, 3.552, 0.315], [4.614, 6.215, 2.203], [0.0, 8.879, 2.203], [4.614, 0.888, 2.203], [0.0, 3.552, 2.203], [1.538, 6.215, 2.203], [3.076, 8.879, 2.203], [1.538, 0.888, 2.203], [3.076, 3.552, 2.203], [3.076, 7.103, 2.826], [4.614, 9.767, 2.826], [3.076, 1.776, 2.826], [4.614, 4.44, 2.826], [0.0, 7.103, 2.826], [1.538, 9.767, 2.826], [0.0, 1.776, 2.826], [1.538, 4.44, 2.826], [3.08, 7.101, 4.722], [4.612, 9.766, 4.712], [3.072, 1.771, 4.711], [4.619, 4.444, 4.718], [0.005, 7.096, 4.716], [1.541, 9.767, 4.709], [-0.011, 1.78, 4.729], [1.536, 4.442, 4.717], [4.619, 6.215, 5.373], [0.004, 8.873, 5.323], [4.6, 0.88, 5.37], [0.0, 3.564, 5.385], [1.544, 6.212, 5.369], [3.078, 8.878, 5.355], [1.53, 0.888, 5.35], [3.078, 3.551, 5.324], [0.005, 8.87, 7.184], [3.083, 3.55, 7.185], [1.514, 0.879, 7.227], [3.08, 8.876, 7.24], [1.557, 6.216, 7.261], [4.62, 6.221, 7.269], [4.587, 0.864, 7.267], [0.005, 3.57, 7.289], [4.611, 2.648, 7.835], [6.122, 10.632, 7.834], [1.555, 2.659, 7.843], [1.55, 8.0, 7.855], [4.628, 8.007, 7.86], [3.09, 5.307, 7.879], [3.036, 10.635, 7.899], [0.013, 5.362, 7.942], [4.339, 2.763, 9.688], [1.813, 2.754, 9.697], [0.192, 10.353, 9.691], [4.905, 8.133, 9.732], [2.586, 10.468, 9.732], [3.178, 4.909, 9.747], [1.312, 8.054, 9.755], [0.128, 5.845, 9.788], [0.048, 1.826, 11.036], [4.448, 6.215, 11.19], [3.19, 8.793, 11.249], [1.281, 4.45, 11.271], [3.045, 1.466, 11.295], [5.012, 3.857, 11.797], [4.984, 10.49, 11.851], [0.945, 7.109, 12.014], [3.208, 3.522, 13.344], [1.58, 1.72, 13.393], [1.656, 8.844, 13.518], [3.205, 10.574, 13.527], [5.428, 8.898, 13.549], [3.3, 7.081, 13.586], [1.698, 5.324, 13.62], [5.334, 1.726, 13.664], [5.446, 5.243, 13.725], [0.918, 3.438, 15.053], [0.862, 7.106, 15.078], [0.867, 10.649, 15.057], [4.708, 3.512, 15.43], [4.704, 7.098, 15.487], [4.708, 10.574, 15.488], [2.937, 5.262, 15.794], [2.915, 8.872, 15.827], [3.011, 1.733, 15.738], [6.028, 5.26, 17.008], [6.014, 8.875, 17.048], [6.01, 1.726, 17.039], [1.648, 3.468, 17.352], [1.64, 7.078, 17.356], [1.639, 10.661, 17.36], [3.948, 3.488, 17.757], [3.952, 7.068, 17.762], [3.937, 10.632, 17.798], [0.22, 3.494, 19.282], [0.22, 7.063, 19.273], [0.219, 10.63, 19.307], [2.325, 5.278, 19.246], [2.326, 8.842, 19.296], [2.339, 1.736, 19.347], [4.753, 5.281, 19.254], [4.75, 8.844, 19.297], [4.751, 1.738, 19.324], [3.954, 3.534, 20.804], [3.949, 7.049, 20.782], [3.958, 10.604, 20.836], [1.646, 3.506, 21.213], [1.639, 7.073, 21.221], [1.652, 10.614, 21.22], [6.033, 5.289, 21.504], [6.018, 8.828, 21.546], [6.018, 1.746, 21.611]]}, "structure_relaxed_in_r2scan": {"lattice_angstrom": [[6.152, 0.0, 0.0], [0.0, 10.655, 0.0], [0.993, 4.383, 37.688]], "species": ["Pd", "Pd", "Pd", "Si", "Si", "Si", "Pd", "Pd", "Pd", "Pd", "Si", "Pd", "Si", "Pd", "Pd", "Si", "Pd", "Pd", "Si", "Si", "Si", "Si", "Si", "Si", "Si", "Si", "C", "C", "C", "C", "C", "C", "C", "C", "Si", "Si", "Si", "Si", "Si", "Si", "Si", "Si", "C", "C", "C", "C", "C", "C", "C", "C", "Si", "Si", "Si", "Si", "Si", "Si", "Si", "Si", "C", "C", "C", "C", "C", "C", "C", "C", "Si", "Si", "Si", "Si", "Si", "Si", "Si", "Si", "C", "C", "C", "C", "C", "C", "C", "C", "Si", "Si", "Si", "Si", "Si", "Si", "Si", "Si", "C", "C", "C", "C", "C", "C", "C", "C", "Si", "Si", "Si", "Si", "Si", "Si", "Si", "Si", "C", "C", "C", "C", "C", "C", "C", "C", "Si", "Si", "Si", "Si", "Si", "Si", "Si", "Si", "C", "C", "C", "C", "C", "C", "C", "C", "Si", "Si", "Si", "Si", "Si", "Si", "Si", "Si", "C", "C", "C", "C", "C", "C", "C", "C", "Si", "Si", "Si", "Si", "Si", "Si", "Si", "Si", "Pd", "Pd", "Pd", "Pd", "Pd", "Si", "Si", "Pd", "Pd", "Si", "Si", "Pd", "Pd", "Pd", "Si", "Pd", "Pd", "Pd", "Pd", "Pd", "Si", "Si", "Si", "Pd", "Pd", "Pd", "Pd", "Pd", "Pd", "Si", "Si", "Si", "Pd", "Pd", "Pd", "Pd", "Pd", "Pd", "Pd", "Pd", "Pd", "Si", "Si", "Si", "Pd", "Pd", "Pd", "Si", "Si", "Si", "Pd", "Pd", "Pd"], "cartesian_positions_angstrom": [[1.961, 0.923, -14.919], [1.975, 4.42, -14.918], [2.013, 8.028, -14.874], [3.724, 9.817, -14.614], [3.732, 6.193, -14.584], [3.694, 2.65, -14.596], [6.059, 6.168, -14.218], [5.984, 2.656, -14.198], [6.015, 9.903, -14.181], [4.468, 8.004, -12.924], [0.675, 8.029, -12.813], [4.363, 4.311, -12.653], [0.607, 4.495, -12.692], [2.125, 2.695, -12.623], [2.353, 9.798, -12.618], [0.663, 0.851, -12.603], [2.337, 6.213, -12.634], [4.378, 1.126, -12.561], [4.58, 7.998, -10.505], [3.097, 5.307, -10.473], [1.486, 8.011, -10.447], [4.531, 2.678, -10.439], [3.027, 10.654, -10.417], [-0.022, 5.237, -10.417], [-0.008, 0.077, -10.36], [1.531, 2.648, -10.332], [4.624, 6.216, -9.827], [6.104, 8.922, -9.818], [1.511, 6.204, -9.825], [3.047, 8.861, -9.787], [4.561, 0.901, -9.75], [3.046, 3.577, -9.711], [6.107, 3.49, -9.744], [1.538, 0.894, -9.676], [4.61, 6.22, -7.913], [-0.027, 8.9, -7.904], [3.054, 8.873, -7.89], [1.523, 6.214, -7.907], [4.579, 0.898, -7.855], [3.06, 3.566, -7.845], [6.122, 3.531, -7.862], [1.528, 0.889, -7.825], [-0.011, 7.118, -7.281], [3.065, 7.096, -7.273], [4.588, 9.771, -7.256], [1.508, 4.446, -7.252], [4.604, 4.454, -7.243], [1.52, 9.76, -7.245], [-0.024, 1.768, -7.223], [3.059, 1.792, -7.214], [3.069, 7.101, -5.368], [4.602, 9.767, -5.357], [3.067, 1.782, -5.335], [4.607, 4.449, -5.353], [-0.008, 7.11, -5.372], [1.527, 9.761, -5.354], [-0.013, 1.775, -5.34], [1.523, 4.446, -5.356], [4.609, 6.221, -4.725], [-0.01, 8.879, -4.722], [4.604, 0.885, -4.711], [-0.01, 3.553, -4.716], [1.529, 6.22, -4.727], [3.068, 8.875, -4.723], [1.529, 0.885, -4.715], [3.067, 3.56, -4.717], [4.614, 6.215, -2.832], [0.0, 8.879, -2.832], [4.614, 0.888, -2.832], [0.0, 3.552, -2.832], [1.538, 6.215, -2.832], [3.076, 8.879, -2.832], [1.538, 0.888, -2.832], [3.076, 3.552, -2.832], [6.152, 5.327, -2.209], [1.538, 7.991, -2.209], [0.0, 0.0, -2.209], [1.538, 2.664, -2.209], [3.076, 5.327, -2.209], [4.614, 7.991, -2.209], [3.076, 10.655, -2.209], [4.614, 2.664, -2.209], [6.152, 5.327, -0.315], [1.538, 7.991, -0.315], [0.0, 0.0, -0.315], [1.538, 2.664, -0.315], [3.076, 5.327, -0.315], [4.614, 7.991, -0.315], [3.076, 10.655, -0.315], [4.614, 2.664, -0.315], [4.614, 6.215, 0.315], [0.0, 8.879, 0.315], [4.614, 0.888, 0.315], [0.0, 3.552, 0.315], [1.538, 6.215, 0.315], [3.076, 8.879, 0.315], [1.538, 0.888, 0.315], [3.076, 3.552, 0.315], [4.614, 6.215, 2.203], [0.0, 8.879, 2.203], [4.614, 0.888, 2.203], [0.0, 3.552, 2.203], [1.538, 6.215, 2.203], [3.076, 8.879, 2.203], [1.538, 0.888, 2.203], [3.076, 3.552, 2.203], [3.076, 7.103, 2.826], [4.614, 9.767, 2.826], [3.076, 1.776, 2.826], [4.614, 4.44, 2.826], [0.0, 7.103, 2.826], [1.538, 9.767, 2.826], [0.0, 1.776, 2.826], [1.538, 4.44, 2.826], [3.077, 7.1, 4.727], [4.608, 9.764, 4.715], [3.071, 1.77, 4.711], [4.616, 4.444, 4.722], [0.002, 7.094, 4.72], [1.539, 9.764, 4.712], [-0.013, 1.779, 4.73], [1.532, 4.441, 4.72], [4.616, 6.213, 5.375], [0.001, 8.871, 5.327], [4.598, 0.876, 5.364], [-0.004, 3.56, 5.384], [1.541, 6.21, 5.371], [3.074, 8.876, 5.358], [1.529, 0.886, 5.344], [3.073, 3.548, 5.321], [0.0, 8.866, 7.193], [3.078, 3.545, 7.183], [1.512, 0.879, 7.221], [3.072, 8.871, 7.25], [1.556, 6.211, 7.27], [4.612, 6.218, 7.276], [4.587, 0.86, 7.26], [-0.003, 3.559, 7.293], [4.6, 2.638, 7.83], [6.124, 10.631, 7.83], [1.551, 2.655, 7.844], [1.54, 7.992, 7.87], [4.62, 8.005, 7.867], [3.086, 5.295, 7.878], [3.031, 10.636, 7.892], [0.007, 5.355, 7.94], [4.317, 2.75, 9.675], [1.783, 2.752, 9.7], [0.194, 10.389, 9.693], [4.888, 8.14, 9.744], [2.606, 10.492, 9.733], [3.186, 4.897, 9.746], [1.291, 8.068, 9.778], [0.133, 5.81, 9.803], [-0.022, 1.822, 11.008], [4.448, 6.218, 11.176], [3.193, 8.825, 11.251], [1.279, 4.43, 11.277], [3.052, 1.491, 11.292], [5.009, 3.868, 11.785], [5.003, 10.477, 11.906], [0.919, 7.107, 12.005], [3.204, 3.55, 13.321], [1.594, 1.737, 13.445], [1.629, 8.839, 13.523], [3.189, 10.58, 13.507], [5.413, 8.875, 13.597], [3.285, 7.082, 13.563], [1.683, 5.332, 13.628], [5.346, 1.759, 13.665], [5.455, 5.278, 13.692], [0.914, 3.465, 15.069], [0.87, 7.095, 15.097], [0.856, 10.648, 15.072], [4.72, 3.553, 15.426], [4.703, 7.069, 15.473], [4.702, 10.577, 15.463], [2.947, 5.262, 15.791], [2.94, 8.867, 15.8], [3.064, 1.757, 15.672], [6.078, 5.262, 17.053], [6.064, 8.877, 17.075], [6.101, 1.735, 17.09], [1.69, 3.47, 17.359], [1.673, 7.086, 17.36], [1.681, 10.65, 17.346], [3.989, 3.474, 17.75], [3.995, 7.07, 17.744], [3.972, 10.657, 17.774], [0.255, 3.516, 19.3], [0.241, 7.064, 19.28], [0.257, 10.62, 19.304], [2.358, 5.287, 19.155], [2.368, 8.836, 19.243], [2.367, 1.745, 19.35], [4.775, 5.282, 19.246], [4.776, 8.848, 19.279], [4.787, 1.743, 19.321], [3.959, 3.541, 20.785], [3.943, 7.049, 20.767], [3.977, 10.61, 20.808], [1.668, 3.536, 21.231], [1.653, 7.07, 21.213], [1.685, 10.596, 21.211], [6.041, 5.309, 21.497], [6.033, 8.815, 21.512], [6.068, 1.758, 21.546]]}}, {"contact_face": "(0001)", "contact_strains_percent": [-4.9, -4.9], "area_angstrom2": 32.8, "formula": "C32Pd23Si48", "electron_barrier_eV": 0.87, "hole_barrier_eV": 2.26, "interface_energy_J_per_m2": 1.73, "rough_electron_barrier_at_the_opposite_face_eV": 1.9, "k_mesh": [6, 6, 1], "largest_force_eV_per_angstrom": 0.051, "relaxation_settled": true, "thickest_mixed_layer_angstrom": 0.0, "contact_atoms": 35, "contact_atoms_over_3.6_angstrom_from_the_semiconductors": 26, "structure_from_the_learned_potential": {"lattice_angstrom": [[6.152, 0.0, 0.0], [3.076, 5.327, 0.0], [0.815, 0.329, 37.385]], "species": ["Pd", "Pd", "Pd", "Si", "Si", "Si", "Pd", "Pd", "Pd", "Si", "Si", "Si", "Si", "C", "C", "C", "C", "Si", "Si", "Si", "Si", "C", "C", "C", "C", "Si", "Si", "Si", "Si", "C", "C", "C", "C", "Si", "Si", "Si", "Si", "C", "C", "C", "C", "Si", "Si", "Si", "Si", "C", "C", "C", "C", "Si", "Si", "Si", "Si", "C", "C", "C", "C", "Si", "Si", "Si", "Si", "C", "C", "C", "C", "Si", "Si", "Si", "Si", "C", "C", "C", "C", "Si", "Si", "Si", "Si", "Pd", "Pd", "Si", "Pd", "Pd", "Pd", "Si", "Si", "Si", "Pd", "Pd", "Pd", "Si", "Pd", "Pd", "Pd", "Si", "Si", "Pd", "Pd", "Pd", "Si", "Pd", "Pd", "Pd", "Si"], "cartesian_positions_angstrom": [[3.992, 1.006, -14.687], [3.483, 4.051, -14.688], [6.372, 2.961, -14.688], [1.541, 0.897, -14.647], [7.692, 4.45, -13.098], [4.615, 2.676, -12.836], [2.273, 2.317, -12.711], [6.096, 0.825, -12.708], [5.478, 4.881, -12.714], [4.615, 2.668, -10.424], [6.148, 0.054, -10.4], [1.584, 2.646, -10.399], [6.112, 5.303, -10.4], [4.572, 0.89, -9.782], [3.097, 3.593, -9.783], [6.174, 3.519, -9.782], [1.539, 0.892, -9.719], [3.084, 3.566, -7.881], [4.6, 0.892, -7.881], [6.158, 3.542, -7.88], [1.538, 0.89, -7.851], [7.69, 4.442, -7.257], [6.142, 1.771, -7.248], [4.624, 4.438, -7.247], [3.074, 1.79, -7.247], [3.076, 1.782, -5.352], [4.617, 4.44, -5.352], [6.148, 1.776, -5.353], [7.689, 4.442, -5.356], [4.612, 0.89, -4.72], [6.153, 3.552, -4.72], [1.537, 0.89, -4.722], [3.076, 3.556, -4.72], [4.614, 0.888, -2.832], [6.152, 3.552, -2.832], [1.538, 0.888, -2.832], [3.076, 3.552, -2.832], [0.0, 0.0, -2.209], [7.69, 2.664, -2.209], [6.152, 5.327, -2.209], [4.614, 2.664, -2.209], [0.0, 0.0, -0.315], [7.69, 2.664, -0.315], [6.152, 5.327, -0.315], [4.614, 2.664, -0.315], [4.614, 0.888, 0.315], [6.152, 3.552, 0.315], [1.538, 0.888, 0.315], [3.076, 3.552, 0.315], [4.614, 0.888, 2.203], [6.152, 3.552, 2.203], [1.538, 0.888, 2.203], [3.076, 3.552, 2.203], [3.076, 1.776, 2.826], [4.614, 4.44, 2.826], [6.152, 1.776, 2.826], [7.69, 4.44, 2.826], [3.07, 1.77, 4.724], [4.613, 4.441, 4.706], [6.152, 1.772, 4.72], [7.698, 4.442, 4.713], [4.611, 0.89, 5.372], [6.154, 3.559, 5.325], [1.53, 0.874, 5.379], [3.086, 3.549, 5.35], [6.159, 3.565, 7.183], [3.093, 3.537, 7.229], [4.608, 0.897, 7.262], [1.511, 0.866, 7.28], [1.541, 2.656, 7.791], [4.65, 2.683, 7.886], [9.188, 5.3, 7.907], [3.068, 0.004, 7.904], [7.534, 2.916, 9.625], [5.12, 2.792, 9.732], [8.847, 4.945, 9.744], [6.272, 5.105, 9.792], [4.391, 4.485, 11.254], [4.673, 1.107, 11.254], [2.2, 1.507, 11.274], [0.737, 1.234, 13.136], [3.166, 2.636, 13.142], [6.226, 5.185, 13.217], [8.493, 4.781, 13.321], [5.442, 3.02, 13.322], [2.351, 1.24, 15.085], [7.287, 3.343, 15.088], [4.183, 4.44, 15.106], [4.817, 1.25, 15.106], [5.432, 3.004, 17.026], [0.764, 1.229, 17.004], [6.233, 5.173, 16.99], [3.152, 2.609, 17.006], [8.511, 4.78, 17.039], [2.358, 1.225, 18.905], [7.271, 3.351, 18.903], [4.211, 4.424, 18.903], [4.813, 1.231, 18.903], [5.432, 3.002, 20.739], [0.762, 1.204, 20.808], [6.25, 5.184, 20.81], [3.135, 2.617, 20.808], [8.51, 4.777, 20.822]]}, "structure_relaxed_in_r2scan": {"lattice_angstrom": [[6.152, 0.0, 0.0], [3.076, 5.327, 0.0], [0.807, 0.339, 37.38]], "species": ["Pd", "Pd", "Pd", "Si", "Si", "Si", "Pd", "Pd", "Pd", "Si", "Si", "Si", "Si", "C", "C", "C", "C", "Si", "Si", "Si", "Si", "C", "C", "C", "C", "Si", "Si", "Si", "Si", "C", "C", "C", "C", "Si", "Si", "Si", "Si", "C", "C", "C", "C", "Si", "Si", "Si", "Si", "C", "C", "C", "C", "Si", "Si", "Si", "Si", "C", "C", "C", "C", "Si", "Si", "Si", "Si", "C", "C", "C", "C", "Si", "Si", "Si", "Si", "C", "C", "C", "C", "Si", "Si", "Si", "Si", "Pd", "Pd", "Si", "Pd", "Pd", "Pd", "Si", "Si", "Si", "Pd", "Pd", "Pd", "Si", "Pd", "Pd", "Pd", "Si", "Si", "Pd", "Pd", "Pd", "Si", "Pd", "Pd", "Pd", "Si"], "cartesian_positions_angstrom": [[3.992, 0.998, -14.678], [3.489, 4.044, -14.676], [6.386, 2.939, -14.681], [1.548, 0.883, -14.668], [7.705, 4.433, -12.971], [4.625, 2.656, -12.819], [2.283, 2.291, -12.737], [6.118, 0.809, -12.74], [5.485, 4.873, -12.741], [4.61, 2.668, -10.397], [6.138, 0.062, -10.411], [1.59, 2.643, -10.414], [6.106, 5.299, -10.411], [4.562, 0.889, -9.775], [3.094, 3.601, -9.777], [6.179, 3.515, -9.78], [1.535, 0.89, -9.718], [3.084, 3.574, -7.88], [4.59, 0.89, -7.879], [6.163, 3.536, -7.881], [1.537, 0.89, -7.852], [7.688, 4.443, -7.25], [6.139, 1.767, -7.243], [4.629, 4.437, -7.243], [3.07, 1.795, -7.242], [3.074, 1.783, -5.352], [4.618, 4.438, -5.352], [6.146, 1.774, -5.353], [7.689, 4.441, -5.355], [4.61, 0.889, -4.716], [6.154, 3.55, -4.716], [1.537, 0.889, -4.719], [3.076, 3.557, -4.716], [4.614, 0.888, -2.832], [6.152, 3.552, -2.832], [1.538, 0.888, -2.832], [3.076, 3.552, -2.832], [0.0, 0.0, -2.209], [7.69, 2.664, -2.209], [6.152, 5.327, -2.209], [4.614, 2.664, -2.209], [0.0, 0.0, -0.315], [7.69, 2.664, -0.315], [6.152, 5.327, -0.315], [4.614, 2.664, -0.315], [4.614, 0.888, 0.315], [6.152, 3.552, 0.315], [1.538, 0.888, 0.315], [3.076, 3.552, 0.315], [4.614, 0.888, 2.203], [6.152, 3.552, 2.203], [1.538, 0.888, 2.203], [3.076, 3.552, 2.203], [3.076, 1.776, 2.826], [4.614, 4.44, 2.826], [6.152, 1.776, 2.826], [7.69, 4.44, 2.826], [3.07, 1.77, 4.726], [4.612, 4.442, 4.706], [6.152, 1.772, 4.721], [7.699, 4.444, 4.715], [4.611, 0.891, 5.37], [6.154, 3.562, 5.322], [1.529, 0.875, 5.375], [3.088, 3.549, 5.347], [6.161, 3.565, 7.18], [3.094, 3.541, 7.23], [4.609, 0.899, 7.263], [1.512, 0.868, 7.281], [1.541, 2.659, 7.779], [4.653, 2.686, 7.883], [9.187, 5.299, 7.907], [3.068, 0.006, 7.894], [7.536, 2.918, 9.621], [5.11, 2.8, 9.733], [8.845, 4.946, 9.75], [6.26, 5.123, 9.79], [4.386, 4.489, 11.259], [4.667, 1.113, 11.253], [2.196, 1.493, 11.291], [0.722, 1.235, 13.152], [3.162, 2.646, 13.152], [6.22, 5.193, 13.224], [8.483, 4.794, 13.364], [5.43, 3.031, 13.343], [2.35, 1.239, 15.097], [7.287, 3.33, 15.094], [4.192, 4.443, 15.116], [4.805, 1.255, 15.115], [5.431, 3.001, 17.055], [0.758, 1.223, 17.007], [6.239, 5.167, 16.993], [3.151, 2.615, 17.007], [8.51, 4.779, 17.06], [2.359, 1.22, 18.901], [7.264, 3.334, 18.905], [4.236, 4.416, 18.902], [4.804, 1.238, 18.899], [5.433, 2.997, 20.744], [0.757, 1.195, 20.795], [6.255, 5.176, 20.806], [3.136, 2.619, 20.794], [8.508, 4.773, 20.838]]}}], "notes_on_the_results": {"notes": ["the search could add or remove atoms at the chemical potentials given, as if from a reservoir, and the interface energy includes what that gained; had the two crystals been their only source, with pure elements left over, the same cells would give 2.19 J/m², or less if those elements reacted in turn"]}, "run_times": ["structure search with the learned potential PET-MAD, 2 runs (103 to 207 atoms): 749 to 987 s each on 16 vCPUs (AMD EPYC).", "r²SCAN relaxation in our DFT code, 2 runs (103 to 207 atoms): 136 to 257 s each on 16 vCPUs (AMD EPYC).", "r²SCAN single point in our DFT code (207 atoms): 1,785 s on 16 vCPUs (Intel Xeon).", "r²SCAN single point in our DFT code (103 atoms): 93 s on 16 vCPUs (AMD EPYC)."]}